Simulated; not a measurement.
{"formula": "LaAgGa", "space_group": "Imm2", "property": "optical response and colour of a metal", "method": {"name": "r²SCAN", "program": "dft", "known_error": "In our tests on 21 metals, its reflectance near 633 nm missed the measured one by 4 percentage points in the median, but by 19 to 28 in copper, TiN and AuAl₂, and in an earlier test by 38 in VN."}, "notes": ["The spectrum is that of independent particles, without local fields or spin–orbit coupling. The free electrons' damping isn't calculated, but taken as 0.1 eV. The transitions between bands are smeared by 0.1 eV, and their lifetimes, which would smooth peaks and dips, are left out.", "A reflectance is a flat surface's at normal incidence, and the colour is that of its mirror reflection in daylight. They and ε are means over polarisations. The film is free-standing and has that mean ε, and the sunlight is AM1.5G. The sphere is far smaller than the wavelength, and a value for a range is a mean over photon energy.", "r²SCAN puts the filled d bands of Ag too high, so any transitions from them begin too low, in a true metal by some tenths of an eV. r²SCAN misplaces the f levels of La, so the transitions from or to them are unreliable.", "The lowest plasmon is taken as the first energy at which ε₁ rises through zero with an ε₂ under 2, or under 5 if that zero is sharp. The strongest peak of energy loss can lie far higher. Over 8 eV ε₁ often grazes zero, so the plasmon can be many eV wide, and another zero could have counted. Its energy hasn't been tested against measurement."], "caution": "The crystal's structure or ground state is in some doubt; see the notes after the results.", "values": {"unscreened_plasma_energy_of_free_electrons_eV": 2.62, "least_unscreened_plasma_energy_over_polarisations_eV": 2.43, "polarisation_of_plasmon_and_onset": "along a", "lowest_plasmon_eV": 12.19, "interband_onset_eV": null, "reflectance_percent": {"450 nm": 53, "550 nm": 56, "633 nm": 58, "650 nm": 58}, "permittivity_at_633_nm": {"ε1": -2.8, "ε2": 22}, "interband_ε2": {"0.5 eV": 39, "0.75 eV": 39, "1 eV": 36, "1.25 eV": 31, "1.5 eV": 28, "2 eV": 21, "3 eV": 9.6, "5 eV": 6.8}, "plasmonic_quality_−ε1/ε2_at_633_nm": 0.12, "colour_CIELAB": {"L*": 80, "a*": -1, "b*": 3, "C*": 3}, "sunlight_absorbed_by_an_opaque_piece_percent": 43, "daylight_through_a_10_nm_film_percent": 23, "width_of_hyperbolic_range_eV": 0.0, "absorption_of_a_small_sphere_in_water_um2_per_um3": {"400 to 700 nm": 19, "700 to 1350 nm": 4.7}, "mean_interband_ε2_from_800_to_2500_nm": 34}, "structure": {"cell": {"a": 4.725, "b": 7.455, "c": 8.031}, "sites": [["La", "2a", 0, 0, 0], ["La", "2b", 0, 0.5, 0.0582], ["Ag", "4d", 0, 0.2178, 0.3657], ["Ga", "4d", 0, 0.3103, 0.6982]], "relaxed_in": "r²SCAN", "starting_structure": "a calculated one, made by putting other elements into a structure from the Materials Project or the Crystallography Open Database and relaxing it with the learned potential PET-OMat"}, "ground_state": {"method": "r²SCAN", "program": "dft", "energy_above_hull_meV_per_atom": 0, "magnetic_order": "none"}, "notes_on_the_results": {"notes": ["The free electrons' plasma energy is 2.62 eV (2.8 along a, 2.6 along b and 2.4 along c). The plasmon is given for light polarised along a, where the crystal conducts best. That polarisation's ε₁ first rises through zero at 0.47 eV, but with an ε₂ of 48 that is too damped to count as a plasmon. The lowest zero that is sharp, or has little loss, is the plasmon at 12.19 eV.", "For light polarised along a, the ε₂ of the transitions between bands is already over 1 at 0.3 eV, the lowest energy that is looked at, so no onset is given. A clear window, in which it stays under 1 just above the plasmon, is looked for only where the plasmon lies under 5 eV.", "The absorption of a small sphere of it in water has no strong, clear peak between 0.5 and 5 eV, but rises to 77 μm² per μm³ by 5 eV. The sphere's plasmon needs ε₁ near −3.5 and a small ε₂.", "From 3.18 eV to 4.22 eV, ε₁ is negative for one polarisation and positive for another, and that is the widest of several such stretches. But to count as hyperbolic it has to be larger in size than ε₂ in both, and no such range is 0.05 eV wide. Within that stretch it comes nearest at 3.41 eV, where ε is 2.5 + 7.6i along a, −3.3 + 10i along b and 0.49 + 6.6i along c.", "The remaining notes are on the crystal's structure and ground state.", "Learned potentials relaxed some other structures of this formula and put them higher, and DFT didn't calculate them, so one may still be lower."]}, "run_times": {"this_property": ["r²SCAN single point with independent-particle optics (6 atoms, 500 k-points, 250-point k-mesh for the optics, 108 bands, k·p interpolation between the k-points): 70 s on 4 vCPUs (AMD EPYC)."]}}